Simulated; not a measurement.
{"film": "amorphous In–Ga–Zn oxide (In:Ga:Zn = 2:1:3)", "defect": "one added H", "series": "Added H atoms in amorphous In–Ga–Zn oxide (In:Ga:Zn = 2:1:3), from site to site", "method": "Plane-wave PAW DFT in our DFT code, at the one k-point (¼, ¼, ¼) and at the film's own fixed lattice. r²SCAN found the structures, with the middle of a smooth cutoff at 330 eV in the searches and then at 540 eV. HSE06, DD-PBE0 and HISS are single points at those structures, at 510 eV. DD-PBE0 has 1/ε∞ = 0.26 of exact exchange, by the film's calculated ε∞, and HISS is a double range-separated hybrid. An even number of electrons was relaxed without spin, and then tested for a lower magnetic state in r²SCAN, but in the hybrids only at saddles with a narrow gap. \"HSE06, relaxed\" is no single point, but has each structure converged again in HSE06. At each charge DFT relaxed starting structures about the site, and for a full shell that stayed there a learned potential proposed more. The lowest form at the site was taken, which needn't be the lowest in the cell. Where hops were searched, it then settled, step by step, into any lower minimum that it reaches with its electrons kept, either over less than 0.2 eV or, if that minimum is no hop away, by a way no higher than its lowest hop. Values are for the settled form unless they say otherwise. H was searched throughout one sphere, of radius 3.5 Å about an O, so its forms lie at different places. At +1 it's a hydroxyl. At −1 it was searched as H⁻ on metal, and separately as a hydroxyl beside two electrons that metals trap within 4.2 Å of the H, and a level takes the lower of those in each method unless it says otherwise. That second search mostly began by drawing two metals together as the O between them made way. It had no learned potential, hops or settling, so how fast its form arises is unknown, and charge 0 wasn't started from it. A formation energy has the Fermi level at the conduction edge, counts O from ½O₂ and H from ½H₂ at rest, and has Kumagai and Oba's correction for a charge's images. A level (q/q′) is the Fermi level at which those charges tie. Levels are counted from the same method's conduction edge in the perfect cell, with its atoms at rest, so a negative one is in the gap and a positive one in the band. That edge is at Γ, from a 2×2×2 mesh. Electrons that spread over more than a quarter of the atoms are the band's, and give no value. Atoms' shares and charges, lengths and harmonic wavenumbers are r²SCAN's. A free energy adds the ideal gas and three modes for each atom that comes or goes, and no other change in the film's vibrations or edges. To see whether the glass itself had relaxed, each full shell's form was undone, with any missing O put back in the best of up to 25 holes. A form one hop away wasn't, and may include such a gain. It's the end of one of the lowest few hops, and others may end lower. In, Ga and Zn count as bonded to O within 2.65, 2.35 and 2.5 Å, and to H within 2.45, 2.2 and 2.25. A bond to O is broken or made if it passes that by 0.15 Å on both sides. Coordinates are in Å from the O, the vacant site, the H or the middle of two H.", "film's_making": "The film is modelled by 7 cubic, periodic and stoichiometric cells of 162 atoms, with no surface and no hydrogen of their own. A learned potential cooled each from a melt, at 10 K/ps from 1,900 to 700 K, at no pressure. 3 more of this film's cells were dropped for beginning to crystallise. r²SCAN relaxed the cells to zero pressure, though a cube keeps a shear stress of about 1 GPa, and aged them: it put a vacancy (neutral, and +2) or a proton at each O, or a hydride beside each metal atom, relaxed, undid that and relaxed again, and kept any form that was over 0.04 eV lower with no O–O or metal–metal bond. A wider search can still find lower ones. A sputtered or ALD film isn't made so, and its structure may differ.", "known_errors": "At 34 sites r²SCAN's search was repeated with twice the effort and another seed. Of their 60 forms, 49 kept their energy within 0.05 eV. Seven came out lower, by up to 0.4 eV (about 30% of r²SCAN's gap), and four higher, by up to 0.75. Forms in five compositions were relaxed again in cells eight times as large, in r²SCAN at the lower cutoff and with no new search. Some bare vacancies then gave their electrons to the band, and fell by 0.4 to 1.5 eV (30% of r²SCAN's gap or more), so the small cell can hold forms that a film wouldn't. They were all three neutral ones whose filled level lay within 0.3 eV of the conduction edge, three of 13 from there to 0.7, and seven of nine at +1 within 0.6, but none of 13 deeper forms. With electrons kept at the defect, 39 levels moved by 0.05 eV (root mean square; 4% of that gap), and 81 formation energies by 0.06, but 20 others, in which more than five atoms move over 0.5 Å, by 0.18 (15%). At the same structures, 16 r²SCAN levels differed in VASP by 0.04 eV, and 40 formation energies by 0.07 (root mean squares; 3 and 5% of the gap). From each method's conduction edge, 29 levels lay on average 0.57 eV higher in r²SCAN than in the RPA with G₀W₀'s edge, and 0.40 higher in HSE06 (19 and 14% of G₀W₀'s gap). DD-PBE0's and HISS's differed from the RPA's by 2 and 5% of it (root mean squares), though their gaps are 17% wider. Those tests were made before the hydroxyl was searched at −1. With about twice the starts its energy stayed within 0.05 eV at 17 of 24 sites, fell at six, by up to 0.3 eV (about 25% of r²SCAN's gap), and rose at one, by 0.4. A site then also starts from the whole cell's other minima, which lowered about one in eight, by a median of 0.3 eV and up to 1.2. Others may be missed by as much. In cells eight times as large, 20 forms with two electrons trapped beside one H were relaxed again too. Five of the nine whose filled level lay over r²SCAN's conduction edge or within 0.3 eV of it gave them to the band, but none of 11 deeper ones. With their electrons kept, their levels moved by 0.05 eV (root mean square; 3% of r²SCAN's gap). With the hydroxyl, 13 r²SCAN levels differed in VASP by 0.02 eV (2% of the gap), and 11 lay on average 0.57 eV over the RPA's, HSE06's 0.36 over, DD-PBE0's 0.04 under and HISS's 0.06 over (19, 12, 1 and 2% of G₀W₀'s gap). The correction for images puts its whole charge at the H, which by a model of two point charges lowers its level by about 0.02 eV.", "lab_check": "We found no measured thermodynamic level or formation energy of this defect in an amorphous film, so those and their trends with composition are unchecked. r²SCAN and HSE06 make H a shallow donor in crystalline ZnO, In₂O₃ and β-Ga₂O₃, as H or muonium is observed to be, while DD-PBE0 and HISS put its (+1/−1) level 0.3 eV under β-Ga₂O₃'s conduction edge. In dense amorphous InGaZnO₄ each method makes the lowest H⁺ stabler than the lowest H⁻ up to the conduction edge, in all eight cells, and in HSE06 no neutral atom was stable at any of 58 sites, as measured carriers and muons imply. A hydroxyl beside two trapped electrons, which was searched after that check, is stabler than the cell's lowest H⁺ at the edge in one of them in DD-PBE0 and HISS, and in none in r²SCAN or HSE06. With no bar set, H⁻'s filled level there (at the 50 or so sites where it stood out from the valence band) was on average 27% shallower in HSE06 than a measured state that grows with H but may be OH's, and 3 to 6% deeper in HISS and DD-PBE0. Five of hydrogen's harmonic wavenumbers in crystalline ZnO and In₂O₃ were 5.3% from measured ones in r²SCAN (root mean square, with the stretches' anharmonicity taken out), which just misses our bar of 5%. HSE06's gap of amorphous InGaZnO₄ is 21% under measured ones, and DD-PBE0's and HISS's are 8 to 9% over.", "cell": {"atoms": "In24 Ga12 Zn36 O90", "side_Å": 12.56, "film's_density_g/cm³": 6.06}, "site": "cell 1, site 112, an O that was chosen at random, apart from its cell's others", "cell's_gap_eV": {"r²SCAN": 0.93, "HSE06": 2.02, "DD-PBE0": 2.81, "HISS": 2.91, "HSE06, relaxed": 2.08}, "calculated_static_permittivity_in_the_correction": 14.4, "charges": [{"charge": "+1", "starting_structures": "53, of which 2 went to another place or bonding", "hydrogen_is": "a hydroxyl", "hydrogen": [{"nearest_O_Å": 0.984, "next_O_Å": 1.78, "between_those_O_Å": 2.76, "nearest_O's_metals": "Ga at 1.90 Å (4 O), In at 2.61 Å (6 O)", "Bader_charge_e": 0.59}], "from_the_chosen_site_Å": 2.65, "film's_change": {"furthest_move": "In by 0.43 Å"}, "atoms_within_3.5_Å_xyz": "H 0.00 0.00 0.00; O 0.44 0.82 -0.32; O -1.06 -1.34 0.51; Ga 2.31 0.52 -0.21; In -1.45 1.59 1.39; O -0.15 -0.83 -2.42; O -0.06 0.45 2.58; In 0.00 -2.46 -1.02; In -1.25 1.06 -2.30; O 2.47 -0.60 1.24; In -0.22 -1.82 2.44; O -2.03 2.25 -0.74; Zn 1.86 0.63 2.58; Ga -2.92 -1.41 0.82; O -3.15 0.39 1.07", "H's_wavenumbers_cm⁻¹": [3320, 1138, 850], "formation_energy_eV": {"r²SCAN": -0.92, "HSE06": -0.75, "DD-PBE0": -0.41, "HISS": -0.4, "HSE06, relaxed": -0.71}, "of_which_the_images'_correction_in_r²SCAN_eV": 0.1, "to_add_for_a_free_energy_eV": {"for its H, against 0.05 bar of H₂": {"100 °C": 0.45, "250 °C": 0.57}}}, {"charge": "0", "searched_without": "any start from the hydroxyl beside trapped electrons, which with one electron may be a form too, and the lowest", "starting_structures": "2, of which 1 trapped their charge elsewhere in the film and 1 gave electrons to the conduction band", "no_form": "r²SCAN found none here, and the hybrids weren't tried."}, {"charge": "−1", "searched_as": "H⁻ on metal", "starting_structures": "45, of which 6 went to another place or bonding and 9 gave electrons to the conduction band", "hydrogen_is": "H on metal", "hydrogen": [{"nearest_O_Å": 2.322, "its_metals": "In at 1.73 Å (5 O)", "Bader_charge_e": -0.34}], "from_the_chosen_site_Å": 2.47, "film's_change": {"furthest_move": "O by 1.08 Å", "move_over_0.5_Å": "2 O and 1 Zn", "bonds_broken": "1 In–O, 1 Ga–O and 1 Zn–O", "bonds_made": "1 In–O and 2 Zn–O"}, "atoms_within_3.5_Å_xyz": "H 0.00 0.00 0.00; In 1.30 0.43 -1.05; O 0.28 1.28 1.91; O -1.31 -0.76 -1.89; Ga 1.63 0.05 2.05; Zn -2.67 -0.28 -0.45; O 2.69 -0.34 0.52; Ga -0.67 -2.39 -1.36; O 1.18 -2.15 -1.45; Zn -1.36 0.58 2.70; O -2.65 -0.36 1.57; O 0.33 1.44 -2.81; O -0.95 -3.07 0.36; O 1.46 -1.79 2.37; Zn -1.47 2.12 -2.16; O 2.07 2.52 -0.86; In 2.18 -2.57 0.41; O -2.87 1.60 -0.98", "H's_wavenumbers_cm⁻¹": [1714, 784, 447], "highest_filled_Kohn–Sham_level_with_over_8%_on_H,_where_near_or_over_the_valence_edge_eV": {"r²SCAN": -0.96, "HSE06": -1.84, "DD-PBE0": -2.62, "HISS": -2.67, "HSE06, relaxed": -1.88}, "formation_energy_eV": {"r²SCAN": 1.21, "HSE06": 1.01, "DD-PBE0": 0.64, "HISS": 0.51, "HSE06, relaxed": 0.98}, "of_which_the_images'_correction_in_r²SCAN_eV": 0.07, "to_add_for_a_free_energy_eV": {"for its H, against 0.05 bar of H₂": {"100 °C": 0.29}}}, {"charge": "−1", "searched_as": "a hydroxyl beside two trapped electrons", "starting_structures": "99, of which 59 gave electrons to the conduction band, 6 trapped their charge elsewhere in the film and 4 went to another place or bonding", "hydrogen_is": "a hydroxyl", "hydrogen": [{"nearest_O_Å": 1.012, "next_O_Å": 1.53, "between_those_O_Å": 2.47, "nearest_O's_metals": "Zn at 1.98 Å (4 O), In at 2.17 Å (4 O), In at 2.21 Å (6 O)", "Bader_charge_e": 0.63}], "trapped_electrons": {"of_the_highest_filled_level": "In with 4 O has 16% (and gains 0.58 e), In with 3 O has 15% (and gains 0.55 e)", "closest_of_those_metals": "In–In at 2.82 Å, against 3.66 in the perfect film"}, "from_the_chosen_site_Å": 3.17, "film's_change": {"furthest_move": "O by 2.78 Å", "move_over_0.5_Å": "12 O, 1 In and 2 Zn", "bonds_broken": "8 In–O, 1 Ga–O and 2 Zn–O", "bonds_made": "6 In–O, 1 Ga–O and 5 Zn–O"}, "atoms_within_3.5_Å_xyz": "H 0.00 0.00 0.00; O 0.57 0.44 0.71; O -1.14 -0.01 -1.02; Zn -0.35 2.18 0.88; O -1.10 -1.53 1.70; Ga -0.72 1.56 -1.87; In 2.54 0.80 -0.14; In 0.93 -0.95 2.39; In -2.60 -0.40 0.77; O 1.19 -2.34 0.81; O 2.42 -0.87 -1.37; Ga -0.53 -2.93 0.39; O 0.16 2.88 -0.90; O -2.27 1.86 0.94; O -1.55 -2.70 -1.14; O 0.46 1.17 -3.26; O 2.85 0.10 2.02", "H's_wavenumbers_cm⁻¹": [2768, 1193, 1082], "trapped_electrons'_Kohn–Sham_level_eV": {"r²SCAN": -0.75, "HSE06": -1.42, "DD-PBE0": -2.16, "HISS": -2.03, "HSE06, relaxed": -1.52}, "formation_energy_eV": {"r²SCAN": 0.89, "HSE06": 0.45, "DD-PBE0": 0.11, "HISS": 0.09, "HSE06, relaxed": 0.4}, "of_which_the_images'_correction_in_r²SCAN_eV": 0.06, "relaxed_at_+1,_in_r²SCAN_at_the_lower_cutoff": {"over_the_form_given_at_+1_eV": 2.28, "film's_furthest_atom_from_its_first_place_Å": 2.87}}], "level_(+1/−1)_from_the_conduction_edge_eV": {"r²SCAN": 0.9, "HSE06": 0.6, "DD-PBE0": 0.26, "HISS": 0.24, "HSE06, relaxed": 0.55}, "that_level_with_each_form_at_−1_eV": {"searched as H⁻ on metal": {"r²SCAN": 1.06, "HSE06": 0.88, "DD-PBE0": 0.53, "HISS": 0.46, "HSE06, relaxed": 0.85}, "searched as a hydroxyl beside two trapped electrons": {"r²SCAN": 0.9, "HSE06": 0.6, "DD-PBE0": 0.26, "HISS": 0.24, "HSE06, relaxed": 0.55}}, "stable_charge_at_the_conduction_edge,_before_any_hop": {"r²SCAN": "+1", "HSE06": "+1", "DD-PBE0": "+1", "HISS": "+1", "HSE06, relaxed": "+1"}, "those_methods_agree_on_it": true, "notes": ["In the first form at −1, the film doesn't go back once the defect is undone, but in r²SCAN stays 0.08 eV over where it began.", "In the second form at −1, the film doesn't go back once the defect is undone, but in r²SCAN stays 1.91 eV over where it began."], "note_on_the_runs": "A run of rough relaxations has up to four, with the time of all and the steps of the longest.", "run_times": ["rough r²SCAN relaxations of a search, in our DFT code, 28 runs (162 to 163 atoms): 34 to 439 s each on 8 vCPUs (AMD EPYC).", "relaxations with a learned potential, and not DFT, 2 runs (163 atoms): 7 to 8 s each on one shared H100.", "r²SCAN relaxation and single point, in our DFT code, 5 runs (162 to 163 atoms): 131 to 582 s each on 8 vCPUs (AMD EPYC, Intel Xeon).", "single points in HSE06, DD-PBE0, HISS, with the search for lower states, in our DFT code, 2 runs (163 atoms): 595 to 1,398 s each on 16 vCPUs (AMD EPYC, Intel Xeon).", "HSE06 relaxation and single point, in our DFT code, 2 runs (163 atoms): 330 to 1,037 s each on 16 vCPUs (AMD EPYC, Intel Xeon).", "r²SCAN force constants by finite differences, in our DFT code, 3 runs (163 atoms): 160 to 1,296 s each on 8 vCPUs (AMD EPYC, Intel Xeon).", "rough r²SCAN relaxations of a search, in our DFT code, 29 runs (162 to 163 atoms): 165 to 2,128 s each on 4 vCPUs (AMD EPYC, Intel Xeon).", "the molecule H₂ in each method, in our DFT code (2 atoms): 46 s on one H200.", "single points in HSE06, DD-PBE0, HISS, with the search for lower states, in our DFT code (163 atoms): 51 s on one H100.", "HSE06 relaxation and single point, in our DFT code (163 atoms): 29 s on one H100.", "rough r²SCAN relaxations of a search, in our DFT code (162 atoms): 9 s on one H200.", "r²SCAN relaxation and single point, in our DFT code (162 atoms): 15 s on one H200.", "single points in HSE06, DD-PBE0, HISS, with the search for lower states, in our DFT code (162 atoms): 49 s on one H200.", "HSE06 relaxation and single point, in our DFT code (162 atoms): 23 s on one H200.", "single points in r²SCAN, HSE06, DD-PBE0, HISS, with the search for lower states, in our DFT code (162 atoms): 124 s on one H200.", "single points in HSE06, with the search for lower states, in our DFT code (162 atoms): 36 s on one H200."]}